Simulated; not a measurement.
{"formula": "Mg", "space_group": "P6_3/mmc", "property": "the elastic constants, and the bulk, shear and Young's moduli", "method": {"name": "small strains, starting from the crystal as relaxed in PBEsol", "program": "our DFT code", "run_in": "PBEsol", "as_run": ["Our DFT code strained the relaxed crystal, in PBEsol."], "in_general": "The cell is strained slightly along each independent direction, its atoms are relaxed, and the elastic constants are read from the stresses, in the ground state's own method and magnetic order. The moduli are Hill's means for a dense polycrystal at 0 K. They say how a perfect crystal gives at first, and nothing of when it yields or breaks. Our DFT code, VASP or ABINIT gives the forces and stresses, and our own scripts fit the constants to them. Outside our DFT code they also relax the atoms, and they correct VASP's stress for its cutoff."}, "notes": ["Our DFT code strained the relaxed crystal, in PBEsol."], "structure": {"cell": {"a": 3.175, "c": 5.157}, "sites": [["Mg", "2c", "1/3", "2/3", 0.25]], "relaxed_in": "PBEsol", "starting_structure": "a measured one from the Crystallography Open Database"}, "values": {"bulk_modulus_in_GPa": 38, "shear_modulus_in_GPa": 19, "Young's_modulus_in_GPa": 49}, "notes_on_the_results": {"notes": ["Elastic constants in GPa (atoms relaxed under strains of about 2%, x along a and y in the plane of a and b): C₁₁ = 63.5, C₁₂ = 28.5, C₁₃ = 21.7, C₃₃ = 67.9, C₄₄ = 18.8.", "A polycrystal, by Hill's mean: bulk modulus 37.6 GPa, shear modulus 19.1 GPa, Young's modulus 49.0 GPa, Poisson's ratio 0.28."]}, "run_times": {"this_calculation": ["Our DFT code, PBEsol relaxation in a fixed cell for the elastic constants, 2 runs (2 atoms, 10,816 k-points, 1 step): 3 s each on 4 vCPUs (AMD EPYC).", "Our DFT code, PBEsol relaxation in a fixed cell for the elastic constants, 2 runs (2 atoms, 10,816 k-points, 3 steps): 11 to 14 s each on 16 vCPUs (AMD EPYC).", "Together these used 7.1 vCPU-minutes."]}}